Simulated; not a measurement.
{"formula": "Ca3AlP3", "space_group": "Pnma", "property": "point defect", "of": {"defect": "O on P's site", "site": ["P", "4c", 0.0976, 0.25, 0.8822]}, "method": {"name": "HSE06 supercell at one k-point, with the atoms held where r²SCAN left them after a search in PBEsol, and corrected for its size", "program": "VASP 6.6.1, with our DFT code for the band gap and the permittivities, and pydefect 0.10.1 for the correction"}, "notes": ["Only the nearest neighbours are listed, so longer bonds may be left out.", "A shallow level's depth isn't the hybrid's own, since the model takes its mass and permittivity from the study in r²SCAN.", "The remaining notes are on the crystal's structure and ground state.", "The gap in r²SCAN is typically 20 to 30% too narrow, by our tests."], "caution": "Some of these results are doubtful; see the notes after them.", "values": {"host_band_gap_eV": 1.56, "stable_charges": [1, 0], "transition_levels": [{"charges": "+1/0", "above_valence_band_eV": 1.54, "below_conduction_band_eV": 0.02, "kind": "shallow donor"}]}, "structure": {"cell": {"a": 11.985, "b": 4.072, "c": 13.081}, "sites": [["Ca", "4c", 0.0716, 0.25, 0.1043], ["Ca", "4c", 0.2732, 0.25, 0.2902], ["Ca", "4c", 0.3548, 0.25, 0.001], ["Al", "4c", 0.0568, 0.25, 0.7027], ["P", "4c", 0.0414, 0.25, 0.3506], ["P", "4c", 0.0976, 0.25, 0.8822], ["P", "4c", 0.24, 0.25, 0.6271]], "relaxed_in": "r²SCAN", "starting_structure": "a calculated one from the Alexandria database"}, "ground_state": {"method": "r²SCAN", "program": "our DFT code", "energy_above_hull_meV_per_atom": 0, "magnetic_order": "none"}, "notes_on_the_results": {"notes": ["Charges from +1 to −1 were calculated, in a supercell of 84 atoms whose images lie 12.0 Å apart. There, at one mean-value k-point, away from Γ, VASP relaxed 13 defect structures with PBEsol, and then, with r²SCAN, the best at each charge that the defect held. A relaxation stops, often at its first step in the second functional, once it is predicted to gain under 4 meV more in the first or 8 meV in the second, and that gain is counted. One that runs out of steps may have up to 50 meV left. The size correction (after Kumagai and Oba) uses a static permittivity of 15.0 to 16.9 by axis. Of three sites it is on the one that is lowest at a charge of +1, by 0.22 and 1.31 eV in PBEsol. Its other charges were started only there, and on another site its levels may differ.", "VASP then ran HSE06 on three of the defect's structures and on the perfect cell, with the atoms held. Those are the states that were stable in r²SCAN or might become so, and the hybrid hasn't tested any other charge. The valence-band top is the perfect cell's highest level, moved by r²SCAN's step from its k-point to the true top, and the gap of 1.6 eV is HSE06's by our DFT code.", "As the Fermi level rises through the gap, the defect's charge goes from +1 to 0. (+1/0) is shallow: no deeper state of its electron was found, and a hydrogen-like model with a calculated band mass of 0.39 free-electron masses binds it by roughly 0.021 eV. No negative state was found to be stable in the gap (though the crossing (+1/−1) lies only 0.09 eV inside the conduction band).", "Counting from the valence-band top, the study from r²SCAN's energies, in the same gap, has (+1/0) shallow, about 0.021 eV from the conduction-band bottom by a hydrogen-like model.", "At a charge of +1, it has 1 Al at 1.80 Å and 4 Ca at 2.49 to 2.78 Å, where P had 1 Al at 2.40 Å and 5 Ca at 2.83 to 2.92 Å (of which 1 Ca is now 3.72 Å away), and lies 0.7 Å off the site.", "In HSE06 some of the charge is in a band at a charge of 0, so that state is left out.", "These further numbers aren't settled. A state at a charge of 0 isn't counted, since some of the charge is in a band. If it is counted, then by HSE06's own states, at +1, 0 and −1, (+1/0) lies 0.27 eV inside the conduction band. The energy of so spread an electron depends on the cell. At its one k-point, the perfect crystal's lowest empty level lies 0.43 eV above the conduction-band bottom, and the electron gains up to 0.07 eV by exchange with itself.", "The remaining notes are on the crystal's structure and ground state.", "Learned potentials relaxed some other structures of this formula and put them higher, and DFT didn't calculate them, so one may still be lower."], "on_the_method": {"known_error": "Twenty donors' levels were 0.13 eV from measured ones on average, but the eight deeper than 0.1 eV were 0.3 off and the worst 1.2."}}, "run_times": {"this_property": ["Our DFT code, r²SCAN single point (28 atoms, 20 k-points): 18 s on 4 vCPUs (AMD EPYC).", "Our DFT code, HSE06 single point (28 atoms, 24 k-points): 2.5 min on 32 vCPUs (AMD EPYC).", "Our DFT code, r²SCAN single point with band energies (28 atoms, 32 k-points, bands at 4 k-points): 25 s on 4 vCPUs (AMD EPYC).", "Our DFT code, r²SCAN DFPT Γ-point phonons, permittivity and Born charges with their ground state (28 atoms, 40 k-points, further k-points of its own for the field's response): 2.8 min on 16 vCPUs (AMD EPYC).", "pydefect, finite-size charge corrections, 14 runs: 2 to 3 s each on 4 vCPUs (AMD EPYC), summing to 37 s.", "Its runs, timed or not, include those on the perfect crystal, and the semilocal search for the defect's structures."]}}